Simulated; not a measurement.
{"formula": "Zr2NiSb2", "space_group": "P6_3/mmc", "property": "electric field gradients and quadrupole couplings", "method": {"name": "r²SCAN", "program": "our DFT code", "known_error": "In our tests on 74 crystals, 83 quadrupole couplings of various elements lay typically 10% from the measured ones, and within 25% four times in five, though small ones can be far off."}, "notes": ["The gradients are for atoms at rest. Vzz is the tensor's principal value of largest size. A coupling is the size of eQVzz/h, for the isotope's tabulated quadrupole moment Q (Stone, IAEA, INDC(NDS)-0833, 2021). A site's number counts its element's sites in the structure's order.", "Spin–orbit coupling is left out, which can move the gradients at and beside Sb. In our tests it moved some heavy elements' by next to nothing, and Bi's in Bi₂Se₃ by over half.", "The gradient at Ni is less sure than the known error says. In our repeats of gradients over 0.3 × 10²¹ V/m² that passed our other checks, our DFT code's and VASP's sizes differed by over a quarter at 17 of 48 sites of Ni and 12 of 44 of Ir, against 4% of all others."], "caution": "Some of these results are doubtful; see the notes after them.", "structure": {"cell": {"a": 4.233, "c": 13.369}, "sites": [["Zr", "4f", "1/3", "2/3", 0.617], ["Ni", "2b", 0, 0, 0.25], ["Sb", "2a", 0, 0, 0], ["Sb", "2c", "1/3", "2/3", 0.25]], "relaxed_in": "r²SCAN", "starting_structure": "a calculated one from the Alexandria database"}, "values": {"sites": {"Zr": {"Vzz_1e21_V_per_m2": -2.7, "asymmetry": 0.0, "isotope": "91Zr", "quadrupole_coupling_size_MHz": 11.5, "highest_NQR_line_MHz": 3.44}, "Ni": {"Vzz_1e21_V_per_m2": -3.92, "asymmetry": 0.0, "isotope": "61Ni", "quadrupole_coupling_size_MHz": 15.4, "highest_NQR_line_MHz": 7.68}, "Sb1": {"Vzz_1e21_V_per_m2": 11.2, "asymmetry": 0.0, "Vzz_axis": "along c", "isotope": "121Sb", "quadrupole_coupling_size_MHz": 147, "highest_NQR_line_MHz": 44.0}, "Sb2": {"Vzz_1e21_V_per_m2": -2.63, "asymmetry": 0.0, "Vzz_axis": "along c", "isotope": "121Sb", "quadrupole_coupling_size_MHz": 34.5, "highest_NQR_line_MHz": 10.4}}}, "ground_state": {"method": "r²SCAN", "program": "our DFT code", "energy_above_hull_meV_per_atom": 78, "magnetic_order": "none"}, "notes_on_the_results": {"notes": ["By Löwdin's projections, Sb1's p orbital along the axis of Vzz holds 1.21 electrons, and the two across it 1.29 each on average; Sb2's p orbital along the axis of Vzz holds 1.32 electrons, and the two across it 1.25 each on average. These counts move charge from anions to cations, so they compare only between sites with like neighbours, and to about 0.03 electron. In our tests an imbalance of under 0.2 electron followed the gradient poorly.", "At Zr and Ni, a coarser mesh of k-points may change the gradient by up to a quarter, or by 0.04 × 10²¹ V/m² where it is small."]}, "run_times": {"this_property": ["Our DFT code, r²SCAN single point with electric field gradients (10 atoms, 2,166 k-points): 15 s on 16 vCPUs (AMD EPYC).", "Our DFT code, r²SCAN single point with electric field gradients (10 atoms, 1,125 k-points): 27 s on 4 vCPUs (AMD EPYC).", "Our DFT code, r²SCAN single point (10 atoms, 576 k-points): 29 s on 4 vCPUs (AMD EPYC).", "Together these used 7.7 vCPU-minutes."]}}